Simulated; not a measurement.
{"formula": "CsBi3Se5", "space_group": "Pnma", "property": "an insulator's quasiparticle gap, as photoemission measures it", "method": {"name": "G₀W₀, starting from the crystal as relaxed in r²SCAN+rVV10", "program": "dft", "settings": {"start": "r²SCAN"}, "as_run": ["G₀W₀ from r²SCAN, by the DFT code, on the structure that r²SCAN+rVV10 relaxed in the DFT code, with the screening's full dependence on frequency and without spin–orbit coupling or phonons."], "by_quantity": ["band gap, least direct gap: G₀W₀ from r²SCAN"], "in_general": "One step of many-body perturbation theory corrects a starting functional's band edges for screened exchange and correlation. Excitons, phonons and spin–orbit coupling, which usually lower absorption edges, are left out. Started from r²SCAN it averaged 0.1 eV above 24 simple solids' measured gaps, and started from HSE06 0.3, scattering by 0.2. From r²SCAN, shallow filled d levels left gaps too narrow, by 1.4 eV in CuCl and 0.5 in ZnO, probably partly because our basis is incomplete. The DFT code calculates the quasiparticle levels. Our own scripts extrapolate them in plane waves and k-points, interpolate the corrections onto the crystal's denser bands, and for heavy atoms may estimate spin–orbit coupling from its effect in r²SCAN."}, "notes": ["G₀W₀ from r²SCAN, by the DFT code, on the structure that r²SCAN+rVV10 relaxed in the DFT code, with the screening's full dependence on frequency and without spin–orbit coupling or phonons."], "structure": {"cell": {"a": 22.584, "b": 4.148, "c": 12.421}, "sites": [["Cs", "4c", 0.2124, 0.25, 0.0108], ["Bi", "4c", 0.0252, 0.25, 0.1369], ["Bi", "4c", 0.1237, 0.25, 0.6968], ["Bi", "4c", 0.4254, 0.25, 0.9078], ["Se", "4c", 0.0623, 0.25, 0.9151], ["Se", "4c", 0.1558, 0.25, 0.4733], ["Se", "4c", 0.3004, 0.25, 0.2541], ["Se", "4c", 0.387, 0.25, 0.695], ["Se", "4c", 0.4805, 0.25, 0.1392]], "relaxed_in": "r²SCAN+rVV10", "starting_structure": "a measured one from the Crystallography Open Database"}, "values": {"band_gap_by_G₀W₀_from_r²SCAN_in_eV": 1.64, "least_direct_gap_by_G₀W₀_from_r²SCAN_in_eV": 1.79, "excess_of_the_least_direct_gap_over_the_band_gap_by_G₀W₀_from_r²SCAN_in_eV": 0.15}, "notes_on_the_results": {"notes": ["Band gap by G₀W₀: 1.64 eV, indirect, from a point near k = (0, 0.17, 0.24) to the zone-boundary point k = (0, 0, 0.5). At their nearest, the two edges' k-points lie 0.30 Å⁻¹ apart. The least direct gap is 1.79 eV, at the zone-boundary point k = (0.5, 0, 0.5). Here k is in the reciprocal axes of the conventional cell.", "In r²SCAN without rVV10, G₀W₀'s two edge states lie 1.27 eV apart. With bare exact exchange in place of r²SCAN's exchange and correlation they would lie 5.7 eV apart, so screening takes back 4.1 eV. The quasiparticles' weights Z are 0.76 at the top and 0.79 at the bottom.", "Convergence: 12 k-points, with the screening and the empty bands cut off at 100 eV, give an unconverged 1.53 eV. Extrapolating the mesh, from 6 and 12 points, changes that by −0.01 eV. Extrapolating the basis, by runs with harder PAW files and cutoffs of up to 260 eV on a coarser mesh, and by a remainder that is fitted to higher cutoffs in small cells, changes it by +0.11 eV. The numerical error is about ±0.06 eV, mostly from the basis.", "Spin–orbit coupling narrows r²SCAN's gap by 0.56 eV, and with its effect on each edge G₀W₀ would give about 1.08 eV."], "on_the_method": {"caveats": ["The numerical error is about ±0.06 eV, mostly from the basis."], "uncertainty_of_the_calculation": {"band gap": "0.06 eV"}}}, "run_times": {"this_calculation": ["G₀W₀@r²SCAN quasiparticle energies with their ground state, 6 runs (36 atoms): from 89 s (3 k-points, 2,910 bands, 100 eV screening cutoff) to 15 min (2 k-points, 11,394 bands, 260 eV screening cutoff) on 60 vCPUs (AMD EPYC), summing to 36 min.", "G₀W₀@r²SCAN quasiparticle energies with their ground state (36 atoms, 2 k-points, 2,910 bands, 100 eV screening cutoff): 94 s on 16 vCPUs (AMD EPYC).", "r²SCAN+rVV10 single point with band energies, 3 runs (36 atoms, 10 k-points, bands at 2 k-points): 31 to 43 s each on 16 vCPUs (Intel Xeon), summing to 1.9 min.", "r²SCAN single point (36 atoms, 10 k-points): 27 s on 4 vCPUs (AMD EPYC).", "r²SCAN single point (36 atoms, 42 k-points): 28 s on 16 vCPUs (AMD EPYC).", "r²SCAN single point with band energies, 6 runs (36 atoms, 10 k-points): from 14 s (bands at 6 k-points) to 98 s (bands at 50 k-points) on 16 vCPUs, summing to 5.2 min.", "r²SCAN single point with band energies (36 atoms, 10 k-points, bands at 2 k-points): 40 s on 4 vCPUs (AMD EPYC).", "r²SCAN+SOC single point with band energies (36 atoms, 10 k-points, with a search for the band edges over many further k-points): 2.3 min on 16 vCPUs (Intel Xeon).", "Together these used 39 vCPU-hours."]}}